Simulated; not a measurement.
{"formula": "Sr3AgAl3", "space_group": "C2/m", "property": "orbital make-up of the electronic states", "method": {"name": "r²SCAN, with Löwdin's projections of the states", "program": "our DFT code", "known_error": "In our tests on 61 crystals, our DFT code and VASP agreed within 0.05 eV on a centre and 1 point on a share nine times in ten, but another choice of orbitals often changes a share by 10 to 60% of itself, and typically moves a centre by 0.1 eV, or by 0.3 for an early metal's d and 0.7 for a metal's p."}, "notes": ["Our DFT code projects the states on free atoms' orbitals, made orthogonal by Löwdin's method, and our own script averages over energy, so counts and shares are approximate.", "A shell's centre is the mean energy of the middle 80% of its filled states, over all its element's atoms, and its marks are the means around their 10% and 90% points. Its count includes its share of the bonds, so a formally empty shell has one too.", "Energies are from the Fermi level, and states are counted down to −12 eV, or −17 for Al 3p. A shell may have gaps between its marks, so its centre is a mean and needn't be a level. Weight in a distant band can pull a mark far out, and the centre too.", "Densities of states are of both spins, and are converged to about 5%, except beside narrow peaks and in dips. Those at the Fermi level are averaged over about 0.1 eV, so beside a steep edge they take in its tail.", "The rest of the states lies in shells that aren't named, such as most elements' outer s, or in no orbital, as between the atoms. Most metals' empty p shells aren't projected on, so their neighbours' counts and shares take in part of that weight.", "The empty d shell of Sr is projected on for the shares, and not for the counts.", "The d shell of Sr is wide enough to take in part of the neighbours' states, so its weight at the Fermi level can be too high."], "structure": {"cell": {"a": 11.318, "b": 4.949, "c": 15.75, "beta": 109.62}, "sites": [["Sr", "4i", 0.0267, 0, 0.2674], ["Sr", "4i", 0.1812, 0, 0.5758], ["Sr", "4i", 0.3439, 0, 0.8829], ["Ag", "4i", 0.3496, 0, 0.0993], ["Al", "4i", 0.0932, 0, 0.9623], ["Al", "4i", 0.3282, 0, 0.2655], ["Al", "4i", 0.4853, 0, 0.58]], "relaxed_in": "r²SCAN", "starting_structure": "a calculated one from the Alexandria database"}, "values": {"filled_shells": {"Ag 4d": {"electrons_per_atom": 9.8, "centre_eV": -5.0, "lower_mark_eV": -5.5, "upper_mark_eV": -4.5}, "Al 3p": {"electrons_per_atom": 2.9, "centre_eV": -1.52, "lower_mark_eV": -4.4, "upper_mark_eV": -0.2}}, "states_at_the_fermi_level_per_eV_per_atom": 0.7, "mean_states_per_eV_per_atom_in_ranges_from_the_fermi_level": {"−1.5 to 0 eV": 0.62, "−0.3 to 0 eV": 0.68, "0 to 0.3 eV": 0.65, "0 to 1.5 eV": 0.56}, "shares_at_the_fermi_level_percent": {"Al 3p": 52, "Sr 4d": 37, "Ag 4d": 1, "the rest": 10}, "states_at_the_fermi_level_per_eV_per_atom_of_its_element": {"Sr 4d": 0.6, "Ag 4d": 0.07, "Al 3p": 0.86}}, "ground_state": {"method": "r²SCAN", "program": "our DFT code", "energy_above_hull_meV_per_atom": 75, "magnetic_order": "none"}, "notes_on_the_results": {"notes": ["Within 1.5 eV of the Fermi level the density of states, per eV and atom and averaged over about 0.1 eV, is highest (0.78) at −0.40 eV. It stays above half of that from −2.03 to +0.72 eV, which reaches beyond those 1.5 eV. Within 1.5 eV of the Fermi level it is lowest (0.29) at +0.90 eV."]}, "run_times": {"this_property": ["Our DFT code, r²SCAN single point with density of states, 2 runs (14 atoms, 8×8×8 k-mesh, 15×15×15 k-mesh for the density of states): 4.3 to 5.3 min each on 16 vCPUs (AMD EPYC).", "Of these, the runs added for the analysis of the shells (methods run: r²SCAN) used 85 vCPU-minutes.", "Of these, the runs added for the analysis of the Fermi level (methods run: r²SCAN) used 69 vCPU-minutes.", "A calculation may also rest on runs that weren't added for it."]}}